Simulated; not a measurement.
{"series": "Ions by the loss of OH from GeMe₄₋ₙ(OH)ₙ, in the gas", "what_changes": "the number of Me ligands that OH replaces, n", "about": "These values are gathered from the members' own records, and the series may have further members that aren't given here. A pair of members is compared in the methods that have both. The methods disagree on it if two put it in opposite orders, each by more than any stated margin, and it's otherwise too close to tell if one is within that margin. Signs are counted likewise. A percentage is null where the mean size is within the margin. Agreement between methods doesn't show that they're right.", "quantities": [{"quantity": "the threshold at 0 K of dissociative attachment, with the electron on what is lost, in eV", "methods_and_checks": ["A threshold is the least energy that an electron has to bring for the parts at rest, with no barrier or resonance calculated, and a negative one means that the step gives out energy. Single points in PySCF, in a triple-zeta basis with diffuse functions (quadruple zeta for CCSD(T)), on ωB97X-D3(BJ) structures, with a shared spin–orbit shift and, unless the value is vertical, zero-point energy. A member may never have been made. Each ion has the lowest form that any start reached. Other isomers weren't searched for, and may lie lower. Thresholds of attachment aren't checked against measurements."], "members": [{"member": "e⁻ + GeMe3(OH) → GeMe3 + OH⁻", "ωB97M-V": 2.84, "PBE0-D3(BJ)": 2.82, "r²SCAN-D4": 2.78, "B2GP-PLYP-D3(BJ)": 2.83, "CCSD(T)": 2.86}, {"member": "e⁻ + GeMe2(OH)2 → GeMe2(OH) + OH⁻", "ωB97M-V": 2.88, "PBE0-D3(BJ)": 2.87, "r²SCAN-D4": 2.81, "B2GP-PLYP-D3(BJ)": 2.87, "CCSD(T)": 2.93}, {"member": "e⁻ + GeMe(OH)3 → GeMe(OH)2 + OH⁻", "ωB97M-V": 2.82, "PBE0-D3(BJ)": 2.82, "r²SCAN-D4": 2.74, "B2GP-PLYP-D3(BJ)": 2.83, "CCSD(T)": 2.9}, {"member": "e⁻ + Ge(OH)4 → Ge(OH)3 + OH⁻", "ωB97M-V": 2.71, "PBE0-D3(BJ)": 2.71, "r²SCAN-D4": 2.63, "B2GP-PLYP-D3(BJ)": 2.73, "CCSD(T)": 2.83}], "agreement": {"margin": 0.05, "all methods": {"on_each_member's_sign": {"agree": 4, "disagree": 0}, "on_each_pair's_order": {"agree": 2, "disagree": 0, "too_close_to_tell": 4}}, "PBE0-D3(BJ) against ωB97M-V": {"on_each_member's_sign": {"agree": 4, "disagree": 0}, "on_each_pair's_order": {"agree": 3, "disagree": 0, "too_close_to_tell": 3}, "mean_difference": -0.0075, "mean_absolute_difference_as_percent_of_the_mean_size": 0.3, "mean_absolute_difference_in_changes_between_members_as_percent_of_their_mean_size": 13.2}, "r²SCAN-D4 against ωB97M-V": {"on_each_member's_sign": {"agree": 4, "disagree": 0}, "on_each_pair's_order": {"agree": 4, "disagree": 0, "too_close_to_tell": 2}, "mean_difference": -0.0725, "mean_absolute_difference_as_percent_of_the_mean_size": 2.6, "mean_absolute_difference_in_changes_between_members_as_percent_of_their_mean_size": 13.2}, "B2GP-PLYP-D3(BJ) against ωB97M-V": {"on_each_member's_sign": {"agree": 4, "disagree": 0}, "on_each_pair's_order": {"agree": 3, "disagree": 0, "too_close_to_tell": 3}, "mean_difference": 0.0025, "mean_absolute_difference_as_percent_of_the_mean_size": 0.4, "mean_absolute_difference_in_changes_between_members_as_percent_of_their_mean_size": 20.8}, "CCSD(T) against ωB97M-V": {"on_each_member's_sign": {"agree": 4, "disagree": 0}, "on_each_pair's_order": {"agree": 2, "disagree": 0, "too_close_to_tell": 4}, "mean_difference": 0.0675, "mean_absolute_difference_as_percent_of_the_mean_size": 2.4, "mean_absolute_difference_in_changes_between_members_as_percent_of_their_mean_size": 62.3}}}, {"quantity": "the threshold at 0 K of dissociative ionisation, in eV", "methods_and_checks": ["A threshold is the least energy that an electron has to bring for the parts at rest, with no barrier or resonance calculated, and a negative one means that the step gives out energy. Single points in PySCF, in a triple-zeta basis with diffuse functions (quadruple zeta for CCSD(T)), on ωB97X-D3(BJ) structures, with a shared spin–orbit shift and, unless the value is vertical, zero-point energy. A member may never have been made. Each ion has the lowest form that any start reached. Other isomers weren't searched for, and may lie lower. The check that follows covers only the members that are marked as within it. On 16 measured thresholds of dissociative ionisation (of halomethanes, three hydrides and three carbonyls), ωB97M-V is off by a mean of 0.25 eV (2.1%), which passes the limit of 3% that was set beforehand, as do its trends."], "members": [{"member": "e⁻ + GeMe3(OH) → GeMe3⁺ + OH + 2 e⁻", "ωB97M-V": 10.78, "PBE0-D3(BJ)": 10.67, "r²SCAN-D4": 10.76, "B2GP-PLYP-D3(BJ)": 10.82, "CCSD(T)": 10.97}, {"member": "e⁻ + GeMe(OH)3 → GeMe(OH)2⁺ + OH + 2 e⁻", "ωB97M-V": 11.44, "PBE0-D3(BJ)": 11.34, "r²SCAN-D4": 11.38, "B2GP-PLYP-D3(BJ)": 11.46, "CCSD(T)": 11.59}, {"member": "e⁻ + Ge(OH)4 → Ge(OH)3⁺ + OH + 2 e⁻", "ωB97M-V": 12.11, "PBE0-D3(BJ)": 12.0, "r²SCAN-D4": 12.04, "B2GP-PLYP-D3(BJ)": 12.11, "CCSD(T)": 12.23}], "agreement": {"margin": 0.05, "all methods": {"on_each_member's_sign": {"agree": 3, "disagree": 0}, "on_each_pair's_order": {"agree": 3, "disagree": 0}}, "PBE0-D3(BJ) against ωB97M-V": {"on_each_member's_sign": {"agree": 3, "disagree": 0}, "on_each_pair's_order": {"agree": 3, "disagree": 0}, "mean_difference": -0.107, "mean_absolute_difference_as_percent_of_the_mean_size": 0.9, "mean_absolute_difference_in_changes_between_members_as_percent_of_their_mean_size": 0.8}, "r²SCAN-D4 against ωB97M-V": {"on_each_member's_sign": {"agree": 3, "disagree": 0}, "on_each_pair's_order": {"agree": 3, "disagree": 0}, "mean_difference": -0.05, "mean_absolute_difference_as_percent_of_the_mean_size": 0.4, "mean_absolute_difference_in_changes_between_members_as_percent_of_their_mean_size": 3.8}, "B2GP-PLYP-D3(BJ) against ωB97M-V": {"on_each_member's_sign": {"agree": 3, "disagree": 0}, "on_each_pair's_order": {"agree": 3, "disagree": 0}, "mean_difference": 0.02, "mean_absolute_difference_as_percent_of_the_mean_size": 0.2, "mean_absolute_difference_in_changes_between_members_as_percent_of_their_mean_size": 3.0}, "CCSD(T) against ωB97M-V": {"on_each_member's_sign": {"agree": 3, "disagree": 0}, "on_each_pair's_order": {"agree": 3, "disagree": 0}, "mean_difference": 0.153, "mean_absolute_difference_as_percent_of_the_mean_size": 1.3, "mean_absolute_difference_in_changes_between_members_as_percent_of_their_mean_size": 5.3}}}, {"quantity": "the threshold at 0 K of dissociative attachment, with the electron on what remains, in eV", "methods_and_checks": ["A threshold is the least energy that an electron has to bring for the parts at rest, with no barrier or resonance calculated, and a negative one means that the step gives out energy. Single points in PySCF, in a triple-zeta basis with diffuse functions (quadruple zeta for CCSD(T)), on ωB97X-D3(BJ) structures, with a shared spin–orbit shift and, unless the value is vertical, zero-point energy. A member may never have been made. Each ion has the lowest form that any start reached. Other isomers weren't searched for, and may lie lower. Thresholds of attachment aren't checked against measurements."], "members": [{"member": "e⁻ + GeMe3(OH) → GeMe3⁻ + OH", "ωB97M-V": 3.33, "PBE0-D3(BJ)": 3.3, "r²SCAN-D4": 3.27, "B2GP-PLYP-D3(BJ)": 3.4, "CCSD(T)": 3.38}, {"member": "e⁻ + GeMe(OH)3 → GeMe(OH)2⁻ + OH", "ωB97M-V": 2.65, "PBE0-D3(BJ)": 2.67, "r²SCAN-D4": 2.63, "B2GP-PLYP-D3(BJ)": 2.75, "CCSD(T)": 2.78}, {"member": "e⁻ + Ge(OH)4 → Ge(OH)3⁻ + OH", "ωB97M-V": 1.87, "PBE0-D3(BJ)": 1.92, "r²SCAN-D4": 1.9, "B2GP-PLYP-D3(BJ)": 2.01, "CCSD(T)": 2.09}], "agreement": {"margin": 0.05, "all methods": {"on_each_member's_sign": {"agree": 3, "disagree": 0}, "on_each_pair's_order": {"agree": 3, "disagree": 0}}, "PBE0-D3(BJ) against ωB97M-V": {"on_each_member's_sign": {"agree": 3, "disagree": 0}, "on_each_pair's_order": {"agree": 3, "disagree": 0}, "mean_difference": 0.0133, "mean_absolute_difference_as_percent_of_the_mean_size": 1.3, "mean_absolute_difference_in_changes_between_members_as_percent_of_their_mean_size": 5.5}, "r²SCAN-D4 against ωB97M-V": {"on_each_member's_sign": {"agree": 3, "disagree": 0}, "on_each_pair's_order": {"agree": 3, "disagree": 0}, "mean_difference": -0.0167, "mean_absolute_difference_as_percent_of_the_mean_size": 1.4, "mean_absolute_difference_in_changes_between_members_as_percent_of_their_mean_size": 6.2}, "B2GP-PLYP-D3(BJ) against ωB97M-V": {"on_each_member's_sign": {"agree": 3, "disagree": 0}, "on_each_pair's_order": {"agree": 3, "disagree": 0}, "mean_difference": 0.103, "mean_absolute_difference_as_percent_of_the_mean_size": 3.9, "mean_absolute_difference_in_changes_between_members_as_percent_of_their_mean_size": 4.8}, "CCSD(T) against ωB97M-V": {"on_each_member's_sign": {"agree": 3, "disagree": 0}, "on_each_pair's_order": {"agree": 3, "disagree": 0}, "mean_difference": 0.133, "mean_absolute_difference_as_percent_of_the_mean_size": 5.1, "mean_absolute_difference_in_changes_between_members_as_percent_of_their_mean_size": 11.6}}}]}